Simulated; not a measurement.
{"formula": "NaLi3Pa2S6", "space_group": "C2/m", "property": "Bader charges", "method": {"name": "r²SCAN, with Bader's analysis of the density", "program": "our DFT code", "known_error": "In our tests on over 100 crystals, our DFT code's and VASP's mean charges of an element differed by 0.01 e in the median, and by about 0.3 e at most, in perchlorates, where our DFT code's match a calculation with all the electrons."}, "notes": ["A Bader charge is not an oxidation state: in a salt it's usually smaller, and in an alloy it also counts how the atoms share the space.", "Our own script averages the atoms' charges, and gives any maximum of the density on a bond between two like atoms of a non-metal or metalloid to those atoms.", "Electrons between the atoms, as in an electride, count as an atom's unless the density has a maximum there.", "The values leave out spin–orbit coupling.", "The remaining notes are on the crystal's structure and ground state.", "Few compounds of Pa have been made, so a missing competing phase is likelier than usual.", "A partly filled 5f shell has several states in r²SCAN, and a calculation can end in one that is up to 0.1 eV per atom above the lowest, with another gap and another ranking of the magnetic orders.", "r²SCAN puts the filled 5f levels of protactinium too high and the empty ones too low, which can close a gap.", "The ground state's two gaps alone don't show whether spin–orbit coupling has inverted the bands.", "r²SCAN can give a metal moments that are too large, or that the real one lacks, and can choose the wrong order."], "caution": "The crystal's structure or ground state is in some doubt; see the notes after the results.", "values": {"mean_charges_e": {"Na": 0.85, "Li": 0.91, "Pa": 2.18, "S": -1.32}, "mean_basin_volumes_Å3": {"Na": 8.7, "Li": 4.0, "Pa": 19.8, "S": 31.5}}, "structure": {"cell": {"a": 16.627, "b": 3.896, "c": 7.852, "beta": 101.6}, "sites": [["Na", "2a", 0, 0, 0], ["Li", "2c", 0, 0, 0.5], ["Li", "4i", 0.3392, 0, 0.1601], ["Pa", "4i", 0.3418, 0, 0.6798], ["S", "4i", 0.1713, 0, 0.5775], ["S", "4i", 0.1728, 0, 0.086], ["S", "4i", 0.4998, 0, 0.7339]], "relaxed_in": "r²SCAN", "starting_structure": "a calculated one from the Alexandria database"}, "ground_state": {"method": "r²SCAN", "program": "our DFT code", "energy_above_hull_meV_per_atom": 45, "magnetic_order": "antiferromagnetic", "kind_of_order_is_decided_in_this_method": false}, "notes_on_the_results": {"notes": ["The remaining notes are on the crystal's structure and ground state.", "The ground state's moments on protactinium are the spins alone, without the orbital moments that spin–orbit coupling brings. The real moments on protactinium, and their order, may be quite different, or they may vanish.", "The magnetic order is undecided, since the lowest states are too close to rank with confidence.", "The ground state's bands, in r²SCAN, touch or overlap only slightly, and that functional can close a real gap."]}, "run_times": {"this_property": ["Our DFT code, r²SCAN single point with Bader charges (24 atoms, 240 k-points, spin-polarised): 3.4 min on 16 vCPUs (Intel Xeon)."]}}